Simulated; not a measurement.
{"formula": "K7LiSi8", "space_group": "Pa-3", "property": "effective masses", "method": {"name": "r²SCAN without spin–orbit coupling or phonons, as the bare bands' conductivity masses, averaged over each edge's carriers at 300 K", "program": "The DFT code and BoltzTraP2 26.3.1", "known_error": "We have no test on bands as narrow as its holes', whose masses depend strongly on the functional, and whose real carriers often hop as small polarons, while in our tests the electrons' masses of 12 semiconductors were 8% off HSE06's."}, "notes": ["The distance to the next band is the least at one k-point, among the states within 0.1 eV of the edge.", "Coordinates of k are in the reciprocal axes of the conventional cell.", "The remaining notes are on the crystal's structure and ground state.", "The gap in r²SCAN is typically 20 to 30% too narrow, by our tests."], "values": {"electron_mass_mₑ": 1.2, "electron_density_of_states_mass_mₑ": 5.0, "effective_density_of_conduction_states_at_300_K_per_cm3": 2.8e+20, "conduction_bottom_at": "near k = (0.33, 0.33, 0.33)", "distance_to_the_next_conduction_band_eV": 0.0, "hole_mass_mₑ": 6.4, "hole_density_of_states_mass_mₑ": 9.3, "effective_density_of_valence_states_at_300_K_per_cm3": 7.1e+20, "valence_top_at": "near k = (0.24, 0.04, 0.01)", "distance_to_the_next_valence_band_eV": 0.0}, "structure": {"cell": {"a": 12.494}, "sites": [["K", "4a", 0, 0, 0], ["K", "24d", 0.0432, 0.226, 0.3107], ["Li", "4b", 0.5, 0.5, 0.5], ["Si", "8c", 0.3043, 0.3043, 0.3043], ["Si", "24d", 0.0534, 0.6983, 0.9318]], "relaxed_in": "r²SCAN", "starting_structure": "a calculated one from the Materials Project"}, "ground_state": {"method": "r²SCAN", "program": "dft", "energy_above_hull_meV_per_atom": 0, "magnetic_order": "none"}, "run_times": {"this_property": ["r²SCAN single point with band energies, 7 runs (64 atoms, 2×2×2 k-mesh): from 14 s (bands at 1 k-point) to 9.5 min (bands at 320 k-points) on 16 vCPUs (AMD EPYC), summing to 26 min.", "BoltzTraP2, band interpolation and Boltzmann transport (64 atoms, 24 bands, 378 irreducible k-points): 5 s on 4 vCPUs (AMD EPYC).", "Together these used 6.8 vCPU-hours."]}}